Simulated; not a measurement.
{"material": "amorphous SiO₂/largely crystalline HfO₂ with an oxide layer of 75% Pb and 25% Ce", "family": "dipole layers between amorphous silica and largely crystalline hafnia", "design": {"dopant": "Pb", "codopant": "Ce", "share": 25}, "added_cations_1e14_per_cm2": {"Ce": 1.81, "Pb": 5.44}, "method": "Learned potentials made this structure. NEP89 quenched the two films, and PET-MAD relaxed them, and then, with every mass set to 25 u, melted the middle of the stack at 5000 K, held it at 3200 K for 4.5 ps, cooled it to 1400 K in 9 ps and then to 100 K, and relaxed it. r²SCAN at 500 eV (PAW, Γ point, dipole correction) then relaxed it for up to 12 steps, towards 0.12 eV/Å. Atoms tagged 0 stayed where the potentials put them, and those tagged 2 moved as one body. The undoped stacks' and crystalline oxides' values were calculated beforehand in the DFT code, with the same PAW files. A threshold shift is the vacuum step of a blank, which is the same stack with a layer of HfO₂, less this stack's.", "check_against_measurements": "This method missed its check: for six elements, differences between mean shifts were 0.32 V off, where 0.25 was allowed and predicting no change gives 0.44. That supports a large change's direction, and not its size. The other quantities are unchecked. No measured shift was compared for Ce. No measured shift was compared for Pb.", "limits": "There is no silicon channel, gate metal or fixed charge, and the layer was put at the interface by hand. The potentials have no explicit long-range electrostatics. PET-MAD's energies favour large dipoles more than r²SCAN's do, so it probably exaggerates differences between layers. The slab's free faces can set its gap. The melt's height is fixed by an assumed volume for each oxide, which the added thickness mostly repeats.", "note": "This is one small glass. Its step scatters from glass to glass by 0.6 to 1.2 V, depending on the layer, so only the mean of many is a prediction. A state's shares are as the DFT code divides it among the atoms, and another division would give other shares.", "zero_of_the_shifts": "The blank only adds HfO₂ to HfO₂, which should shift nothing, yet its vacuum step lies 0.26 ± 0.05 V from that of the stack with no layer, for an unknown cause. So the zero of these shifts is unsure by about that much, and those from the blank were mostly more negative than the measured ones.", "threshold_shift_of_all_cells_V": {"mean": -0.707, "standard_error": 0.065, "cells": 122, "mean_from_the_stack_with_no_layer": -0.448}, "left_out_of_the_mean_because": "the gap was under 0.2 eV", "r2SCAN": {"vacuum_step_hafnia_less_silica_eV": -2.566, "slab_gap_eV": 0.033, "highest_filled_state_shares": {"O": 0.95, "Si": 0.05, "Hf": 0.0, "Pb": 0.0, "Ce": 0.0}, "lowest_empty_state_shares": {"O": 0.03, "Si": 0.0, "Hf": 0.0, "Pb": 0.0, "Ce": 0.97}, "threshold_shift_V": 1.6, "largest_force_left_eV_per_angstrom": 0.115, "dopants": {"Ce": {"effective_coordination_number": 5.14, "oxygen_bond_angstrom": 2.256, "share_of_its_oxygens_on_Si": 0.4, "share_of_its_oxygens_on_Hf": 0.5}, "Pb": {"effective_coordination_number": 3.47, "oxygen_bond_angstrom": 2.345, "share_of_its_oxygens_on_Si": 0.53, "share_of_its_oxygens_on_Hf": 0.4}}, "Si_O_Si_bridges": 42, "oxygens_on_one_Si": 12, "O_O_bonds": 0}, "structure_from_the_learned_potentials": {"cell_angstrom": [10.5, 10.5, 30.0], "elements": "O Si Si Si O O O Si O O O O O O O Si O O Si Si O O Si O O Si O O Si O Si O Si O Si O O O Si O O O O O Si Si O O O Si O O O O Si O O Si O O O O O Si O Si O Si Si Si O O O O Hf O O O Hf Hf O Hf O Hf Hf O O Hf O O O O Hf O O O O Hf Hf O O O Hf O O Hf O O O O Hf O Hf Hf O O Hf Hf Hf O O O O O O O O O Hf O O Hf Hf Hf Hf O O O O Hf O O O O O Pb O O Pb O Pb Pb O Ce O Pb Ce O O Pb O O", "tags": "000101011001010100111011011100010111100000010000100101010111101011000101121212111112222212121112122222221121222112121211212212111121221211222111111111111111111111", "positions_angstrom": [[7.743, 0.365, 5.778], [9.655, 6.299, 8.396], [7.18, 1.645, 6.653], [10.009, 6.585, 11.302], [1.966, 5.513, 5.98], [2.602, 3.959, 9.899], [10.245, 7.582, 7.611], [4.512, 7.032, 11.284], [5.58, 8.187, 11.734], [6.762, 8.245, 5.583], [7.498, 1.3, 8.231], [1.814, 9.862, 11.605], [8.402, 5.485, 7.746], [5.84, 0.299, 12.624], [0.429, 5.288, 8.318], [0.38, 9.536, 12.319], [3.124, 0.401, 7.004], [3.268, 7.054, 7.742], [9.435, 5.903, 14.06], [1.551, 4.169, 11.113], [9.143, 2.559, 13.07], [9.973, 4.476, 6.026], [8.655, 2.843, 14.62], [2.407, 4.24, 12.494], [5.882, 6.712, 7.57], [3.911, 5.438, 16.286], [4.903, 6.323, 9.898], [6.942, 10.054, 10.368], [1.796, 0.036, 7.874], [5.55, 1.588, 6.453], [4.544, 6.226, 8.328], [0.535, 2.909, 11.307], [3.195, 3.532, 8.42], [9.215, 6.652, 9.9], [0.038, 1.903, 12.485], [0.52, 9.311, 13.917], [3.181, 2.149, 18.831], [1.057, 1.199, 8.768], [6.973, 10.341, 8.779], [4.412, 6.795, 5.444], [4.245, 4.676, 7.946], [9.366, 8.758, 5.592], [4.045, 2.17, 8.529], [7.064, 2.518, 14.568], [7.913, 9.271, 6.172], [8.308, 4.665, 6.348], [7.144, 5.593, 5.545], [2.264, 9.379, 8.919], [4.187, 10.116, 10.724], [2.872, 6.86, 6.164], [5.365, 10.351, 8.421], [3.09, 7.756, 10.952], [7.734, 9.245, 7.821], [4.438, 5.926, 12.47], [6.051, 6.814, 5.959], [10.048, 0.408, 12.007], [7.751, 3.126, 6.322], [5.656, 9.786, 11.378], [8.852, 4.487, 14.771], [0.777, 5.601, 11.076], [3.319, 5.202, 14.758], [1.903, 3.441, 7.408], [9.058, 5.958, 12.469], [0.908, 4.65, 6.885], [1.149, 1.798, 13.662], [3.752, 4.662, 13.257], [0.64, 10.018, 6.903], [0.274, 8.526, 6.412], [4.538, 0.976, 7.571], [2.801, 9.291, 10.447], [1.712, 7.989, 5.774], [10.372, 8.131, 11.67], [8.413, 9.585, 19.342], [2.162, 5.816, 22.735], [10.064, 2.497, 20.436], [10.135, 2.32, 22.528], [7.091, 7.777, 17.259], [2.163, 9.316, 22.738], [4.519, 2.216, 20.42], [4.776, 5.826, 20.49], [6.593, 0.606, 17.113], [10.125, 5.887, 20.303], [0.757, 9.175, 18.858], [3.628, 9.315, 24.135], [6.293, 0.572, 23.033], [7.408, 2.323, 22.736], [4.88, 5.821, 22.551], [6.293, 7.57, 23.034], [5.857, 2.437, 18.91], [4.923, 0.569, 24.508], [3.585, 6.904, 16.901], [7.738, 4.072, 24.552], [10.077, 9.13, 20.454], [6.039, 4.027, 20.941], [0.896, 4.112, 20.828], [7.405, 9.322, 22.739], [0.498, 6.0, 14.289], [3.628, 2.314, 24.135], [8.885, 2.32, 24.116], [10.177, 7.57, 24.483], [7.737, 0.573, 24.551], [10.134, 5.819, 22.528], [3.627, 5.815, 24.133], [4.88, 9.32, 22.552], [0.813, 7.539, 20.922], [1.906, 0.52, 18.843], [2.48, 7.564, 24.552], [8.828, 7.476, 20.65], [2.48, 4.065, 24.551], [4.924, 7.566, 24.509], [1.048, 0.565, 23.016], [0.683, 2.53, 18.776], [2.111, 7.686, 18.199], [1.048, 4.065, 23.014], [5.968, 0.607, 20.828], [2.48, 0.565, 24.556], [7.351, 4.017, 19.318], [8.885, 5.819, 24.116], [2.119, 3.976, 18.957], [3.542, 7.356, 19.972], [10.178, 4.067, 24.484], [8.634, 5.918, 18.684], [10.176, 0.57, 24.484], [4.924, 4.069, 24.51], [5.986, 7.595, 20.92], [4.881, 2.322, 22.553], [8.376, 2.014, 19.496], [5.849, 9.249, 18.957], [4.422, 9.219, 20.363], [4.179, 1.449, 15.642], [2.163, 2.314, 22.738], [7.322, 7.628, 19.288], [1.048, 7.566, 23.014], [8.884, 9.32, 24.116], [7.041, 0.572, 19.047], [7.407, 5.82, 22.737], [1.179, 8.025, 16.497], [8.901, 4.219, 20.597], [7.738, 7.57, 24.55], [6.293, 4.071, 23.034], [10.133, 9.32, 22.528], [3.566, 4.192, 20.332], [0.501, 0.586, 20.69], [3.273, 9.462, 18.47], [1.326, 0.58, 16.932], [5.244, 9.268, 16.692], [4.655, 3.32, 13.354], [3.238, 4.358, 17.294], [3.482, 1.17, 13.458], [5.481, 5.083, 16.093], [10.146, 9.689, 16.119], [6.596, 2.426, 12.294], [6.129, 5.786, 19.019], [7.578, 5.85, 16.523], [8.532, 6.939, 14.918], [1.118, 2.567, 15.863], [5.631, 2.572, 16.438], [3.374, 0.433, 20.613], [7.46, 3.778, 17.306], [1.994, 7.56, 14.449], [1.174, 5.861, 18.805], [9.484, 2.012, 15.69]]}, "structure_after_r2SCAN": {"cell_angstrom": [10.5, 10.5, 30.0], "elements": "O Si Si Si O O O Si O O O O O O O Si O O Si Si O O Si O O Si O O Si O Si O Si O Si O O O Si O O O O O Si Si O O O Si O O O O Si O O Si O O O O O Si O Si O Si Si Si O O O O Hf O O O Hf Hf O Hf O Hf Hf O O Hf O O O O Hf O O O O Hf Hf O O O Hf O O Hf O O O O Hf O Hf Hf O O Hf Hf Hf O O O O O O O O O Hf O O Hf Hf Hf Hf O O O O Hf O O O O O Pb O O Pb O Pb Pb O Ce O Pb Ce O O Pb O O", "tags": "000101011001010100111011011100010111100000010000100101010111101011000101121212111112222212121112122222221121222112121211212212111121221211222111111111111111111111", "positions_angstrom": [[7.743, 0.365, 5.778], [9.655, 6.299, 8.396], [7.18, 1.645, 6.653], [10.068, 6.687, 11.249], [1.966, 5.513, 5.98], [2.638, 4.004, 9.888], [10.245, 7.582, 7.611], [4.525, 7.135, 11.269], [5.601, 8.278, 11.738], [6.762, 8.245, 5.583], [7.498, 1.3, 8.231], [1.834, 9.995, 11.569], [8.402, 5.485, 7.746], [5.865, 0.422, 12.593], [0.429, 5.288, 8.318], [0.37, 9.658, 12.203], [3.124, 0.401, 7.004], [3.268, 7.054, 7.742], [9.604, 6.042, 14.008], [1.574, 4.267, 11.069], [9.144, 2.679, 12.971], [9.973, 4.476, 6.026], [8.704, 2.997, 14.525], [2.444, 4.271, 12.446], [5.882, 6.712, 7.57], [3.91, 5.586, 16.186], [4.894, 6.385, 9.898], [6.966, 10.096, 10.37], [1.796, 0.036, 7.874], [5.55, 1.588, 6.453], [4.544, 6.226, 8.328], [0.519, 3.041, 11.225], [3.195, 3.532, 8.42], [9.211, 6.656, 9.89], [0.023, 2.009, 12.372], [0.486, 9.408, 13.798], [3.072, 2.264, 18.658], [1.057, 1.199, 8.768], [6.973, 10.341, 8.779], [4.412, 6.795, 5.444], [4.245, 4.676, 7.946], [9.366, 8.758, 5.592], [4.045, 2.17, 8.529], [7.102, 2.758, 14.46], [7.913, 9.271, 6.172], [8.308, 4.665, 6.348], [7.144, 5.593, 5.545], [2.264, 9.379, 8.919], [4.208, 10.203, 10.716], [2.872, 6.86, 6.164], [5.365, 10.351, 8.421], [3.104, 7.859, 10.982], [7.734, 9.245, 7.821], [4.442, 6.045, 12.462], [6.051, 6.814, 5.959], [10.028, 0.52, 11.889], [7.751, 3.126, 6.322], [5.677, 9.877, 11.374], [9.01, 4.622, 14.706], [0.863, 5.729, 11.038], [3.285, 5.303, 14.69], [1.903, 3.441, 7.408], [9.146, 6.086, 12.445], [0.908, 4.65, 6.885], [1.13, 1.874, 13.548], [3.765, 4.767, 13.211], [0.64, 10.018, 6.903], [0.274, 8.526, 6.412], [4.538, 0.976, 7.571], [2.817, 9.377, 10.432], [1.712, 7.989, 5.774], [10.404, 8.254, 11.53], [8.308, 9.712, 19.164], [2.042, 5.929, 22.53], [9.967, 2.607, 20.219], [10.015, 2.434, 22.324], [7.046, 7.926, 17.065], [2.043, 9.43, 22.533], [4.42, 2.336, 20.219], [4.689, 5.938, 20.282], [6.508, 0.726, 16.901], [10.028, 6.006, 20.079], [0.653, 9.28, 18.666], [3.509, 9.428, 23.931], [6.173, 0.685, 22.829], [7.288, 2.436, 22.531], [4.76, 5.934, 22.346], [6.173, 7.683, 22.829], [5.753, 2.546, 18.703], [4.804, 0.682, 24.303], [3.554, 7.054, 16.771], [7.619, 4.185, 24.347], [9.971, 9.254, 20.248], [5.937, 4.131, 20.744], [0.798, 4.221, 20.633], [7.286, 9.435, 22.534], [0.675, 6.13, 14.136], [3.508, 2.428, 23.931], [8.765, 2.433, 23.911], [10.058, 7.684, 24.278], [7.617, 0.686, 24.346], [10.014, 5.932, 22.324], [3.508, 5.928, 23.928], [4.76, 9.434, 22.348], [0.707, 7.655, 20.724], [1.815, 0.622, 18.651], [2.36, 7.678, 24.347], [8.732, 7.592, 20.447], [2.361, 4.178, 24.346], [4.804, 7.68, 24.304], [0.929, 0.678, 22.812], [0.582, 2.653, 18.572], [2.034, 7.808, 18.026], [0.929, 4.178, 22.809], [5.865, 0.717, 20.63], [2.36, 0.678, 24.352], [7.25, 4.108, 19.114], [8.765, 5.932, 23.911], [2.031, 4.09, 18.774], [3.453, 7.459, 19.796], [10.059, 4.18, 24.28], [8.577, 6.066, 18.478], [10.056, 0.683, 24.279], [4.804, 4.182, 24.305], [5.888, 7.711, 20.722], [4.761, 2.435, 22.348], [8.27, 2.114, 19.325], [5.752, 9.369, 18.754], [4.327, 9.341, 20.159], [4.074, 1.584, 15.43], [2.043, 2.427, 22.533], [7.228, 7.76, 19.086], [0.928, 7.679, 22.809], [8.764, 9.433, 23.911], [6.935, 0.687, 18.836], [7.288, 5.934, 22.532], [1.138, 8.152, 16.322], [8.812, 4.336, 20.367], [7.619, 7.683, 24.346], [6.173, 4.184, 22.83], [10.014, 9.433, 22.324], [3.466, 4.309, 20.16], [0.402, 0.7, 20.506], [3.178, 9.573, 18.32], [1.283, 0.66, 16.751], [5.255, 9.362, 16.434], [4.723, 3.47, 13.322], [3.28, 4.503, 17.215], [3.467, 1.343, 13.239], [5.478, 5.27, 15.95], [10.061, 9.771, 15.906], [6.627, 2.558, 12.195], [6.068, 5.899, 18.835], [7.602, 5.972, 16.337], [8.764, 7.104, 14.894], [1.154, 2.648, 15.719], [5.564, 2.716, 16.206], [3.284, 0.555, 20.437], [7.416, 3.881, 17.134], [2.077, 7.766, 14.324], [1.092, 5.974, 18.608], [9.504, 2.119, 15.574]]}, "run_times": ["melt and quench of 2 cells with the learned potential PET-MAD, 64 runs (162 atoms): 2,190 to 7,304 s each on 4 vCPUs (AMD EPYC, Intel Xeon).", "r²SCAN relaxation, 128 runs (162 atoms): 320 to 14,587 s each on 16 vCPUs (AMD EPYC, Intel Xeon).", "HSE06 single point, 3 runs (162 atoms): 591 to 923 s each on 16 vCPUs (AMD EPYC)."]}